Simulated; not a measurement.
{"formula": "Sr3Zn4Ga2", "space_group": "C2/m", "property": "plasma frequency and Fermi velocity", "method": {"name": "r²SCAN", "program": "The DFT code and BoltzTraP2 26.3.1", "known_error": "In our tests on 28 metals, its plasma frequencies missed the measured ones by 13% in the median and were mostly too high, most of all in the magnets Fe and FeSn, at 1.7 and 2.6 times the measured."}, "notes": ["BoltzTraP2 interpolated the bands from 6388 irreducible k-points. The sums over the Fermi surface are at 300 K, without spin–orbit coupling. The plasma frequency is Drude's, unscreened. All electrons are taken to have one mean free path λ, which isn't calculated. Correlations that make electrons heavier are left out.", "These are the figures of the magnetic order that is given, and can change much with that order."], "caution": "The crystal's structure or ground state is in some doubt; see the notes after the results.", "values": {"plasma_frequency_eV": 3.48, "rms_fermi_velocity_1e5_m_per_s": 4.84, "resistivity_times_mean_free_path_1e-16_ohm_m2": 21.5, "lowest_plasma_frequency_eV": 2.6, "highest_plasma_frequency_eV": 4.27, "resistivity_times_mean_free_path_along_best_axis_1e-16_ohm_m2": 15.9, "resistivity_times_mean_free_path_along_worst_axis_1e-16_ohm_m2": 34.0, "spin_polarisation_of_current_percent": 3}, "structure": {"cell": {"a": 11.382, "b": 4.437, "c": 8.993, "beta": 106.85}, "sites": [["Sr", "2a", 0, 0, 0], ["Sr", "4i", 0.3807, 0, 0.6256], ["Zn", "4i", 0.0881, 0, 0.6394], ["Zn", "4i", 0.2721, 0, 0.9266], ["Ga", "4i", 0.3076, 0, 0.2327]], "relaxed_in": "r²SCAN", "starting_structure": "a calculated one from the Alexandria database"}, "ground_state": {"method": "r²SCAN", "program": "dft", "energy_above_hull_meV_per_atom": 56, "magnetic_order": "ferromagnetic", "kind_of_order_is_decided_in_this_method": false}, "notes_on_the_results": {"notes": ["The plasma frequency is 4.27 eV along b, 3.36 at 21° from the normal to the ab plane and 2.60 at 11° from [10−1], with a root mean square of 3.48.", "The resistivity times λ is 15.9 × 10⁻¹⁶ Ω m² along b, 21.2 at 20° from the normal to the ab plane and 34.0 at 20° from a, with a harmonic mean of 21.5.", "The mean plasma frequency is 2.49 eV for the majority spin and 2.43 eV for the minority spin, which add in squares. In these sums the two spins have 0.23 and 0.25 states per eV and atom, with root-mean-square velocities of 5.01 and 4.67 × 10⁵ m/s. With one relaxation time, the current's spin polarisation is 3%, in favour of the majority spin.", "The remaining notes are on the crystal's structure and ground state.", "Another structure of this formula, one from Alexandria in space group C2/m too but with its atoms arranged differently, lies 49 meV per atom below the crystal.", "The magnetic order is undecided, since no order with opposed spins was tried. DFT often gives a metal weak moments that the real one lacks, so this one's may not be real."]}, "run_times": {"this_property": ["r²SCAN single point with band energies, 14 runs (9 atoms, 480 k-points, spin-polarised): from 49 s (bands at 264 k-points) to 2.0 min (bands at 1,278 k-points) on 16 vCPUs (Intel Xeon), summing to 19 min.", "BoltzTraP2, band interpolation and Boltzmann transport, 4 runs (9 atoms): from 6 s (11 bands, 112 irreducible k-points) to 24 s (12 bands, 1,990 irreducible k-points) on 4 vCPUs (AMD EPYC), summing to 45 s.", "BoltzTraP2, band interpolation and Boltzmann transport (9 atoms, 11 bands, 6,388 irreducible k-points): 1.7 min on 32 vCPUs (AMD EPYC).", "Together these used 6.0 vCPU-hours."]}}